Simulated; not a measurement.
{"property": "energy of a planar fault", "host": "CdTe", "host_structure": "zinc-blende", "fault": "intrinsic stacking fault on (1 1 1)", "condition": "+3% of normal strain", "series": ["The intrinsic stacking fault on (1 1 1) in zinc-blende CdTe, by normal strain"], "definition": "The energy is the excess over the perfect crystal, for each unit of the fault's area. The strain lies along the normal, with the plane's lattice held. Every functional's energy is at r²SCAN's constant normal stress, and counts the work done against that, which is most of the strain's effect, so their agreement on it says little.", "method": "r²SCAN, with plane waves and PAW, in a periodic cell of 22 atoms with no vacuum, and one fault in its 43 Å. The stacking defines the structure, so none was searched for. The atoms and the cell relaxed along the normal, keeping the threefold symmetry. The plane waves faded out smoothly about a cutoff of 390 eV, with Gaussian smearing of 0.01 eV, and energies are taken to zero width. It was relaxed on 6×6×1 k-points, and its energy is on 10×10×1. The DFT code's search for lower electronic states ran on each final structure, and included magnetic ones. HSE06, PBEsol and LDA repeated it as single points on r²SCAN's structures, at 300, 300 and 300 eV. The structures were scaled by 0.990 for PBEsol and 0.977 for LDA, which brings the pure host to that functional's own volume. HSE06 took the coarser mesh, and its energies add r²SCAN's change from that to the finer one. TASK gave band edges alone. There is no spin–orbit coupling, and no vibration or temperature. Neighbours are listed out to 3.46 Å, or to 1.22 times the nearest one's distance if that is more.", "known_errors": "Against measured intrinsic, I2 and single Shockley faults in 20 semiconductors, the median error was 10% (6 mJ/m²) in r²SCAN, 11% in HSE06, 18% in PBEsol and 29% in LDA. r²SCAN missed by a factor of 1.7 to 4.6 in ZnO, where it was low, and in GaN, InN, BeO, ZnS and ZnSe, where it was high. Other stackings' energies weren't checked. Cells half as long again moved 14 faults' energies by 1.2 mJ/m² (0.5%) on average, and at most by 9 (2.5%). The effect of strain or of carriers hasn't been checked against measurements.", "fault_energy_mJ_per_m2": {"r2SCAN": 6.4, "HSE06": 6.8, "PBEsol": 9.1, "LDA": 11.3}, "agreement": "The methods agree on the sign. They span 4.9, or 58% of their mean size.", "band_edges": {"about": "These are one-electron levels of the repeated cell, with no exciton. Each shift is from the perfect crystal's edge, aligned by the atoms' potentials midway between faults, and a narrowing over the gap means that the bands overlap. r²SCAN looked for the edges at the crystal's valleys and along lines of the plane's zone, and the other functionals took its best k-points, which are in the cell's first two reciprocal vectors. A share is a level's within 4 Å of a fault's middle, where 18% of the atoms lie. A level that the fault binds weakly or repels depends on the faults' spacing, and on the field that their steps of potential leave between them. A shift away from the gap comes from the repetition, and a lone fault has none. Against 12 measured falls of an exciton's energy at stacking faults, HSE06's narrowing had a median error of 23% (0.03 eV). It was within 15% for six of seven faults in 4H-SiC and 78% too large for the (4,1) fault, and 31 to 52% too small in GaN, ZnO and GaAs. Other boundaries' levels weren't checked. Cells half as long again moved five narrowings by 0.02 eV (14%) on average, and more than doubled 3C-SiC's, which is polar.", "HSE06": {"perfect_gap_eV": 1.354, "narrowing_eV": -0.003, "last_filled_level": {"shift_eV": 0.003, "share_near_a_fault": 0.22, "k_in_the_plane": [0.0, 0.0]}, "first_empty_level": {"shift_eV": 0.006, "share_near_a_fault": 0.17, "k_in_the_plane": [0.0, 0.0]}}, "r2SCAN": {"perfect_gap_eV": 1.021, "narrowing_eV": -0.004, "last_filled_level": {"shift_eV": 0.003, "share_near_a_fault": 0.22, "k_in_the_plane": [0.0, 0.0]}, "first_empty_level": {"shift_eV": 0.007, "share_near_a_fault": 0.17, "k_in_the_plane": [0.0, 0.0]}}, "TASK": {"perfect_gap_eV": 1.828, "narrowing_eV": -0.005, "last_filled_level": {"shift_eV": 0.002, "share_near_a_fault": 0.21, "k_in_the_plane": [0.0, 0.0]}, "first_empty_level": {"shift_eV": 0.007, "share_near_a_fault": 0.16, "k_in_the_plane": [0.0, 0.0]}}, "agreement_on_the_narrowing": "Every method is within 0.01 of zero."}, "rise_in_an_electron's_potential_energy_across_the_fault_towards_the_cation_face_eV": {"r2SCAN": 0.01, "HSE06": 0.011, "PBEsol": 0.003, "LDA": -0.002}, "at_the_fault_r2SCAN": {"energy_for_each_cell_of_the_plane_meV": 7.5, "area_of_that_cell_ang2": 18.62, "on_the_coarser_mesh_mJ_per_m2": 6.2, "expansion_along_the_normal_ang": 0.014, "layers_by_cubic_or_hexagonal_stacking": "ccccchhcccc", "nearest_inequivalent_atoms": [{"element": "Te", "height_ang": -4.42, "stacking": "cubic", "neighbours_ang": "3 Cd at 2.864, 1 Cd at 2.884", "bader_charge_e": -0.63}, {"element": "Cd", "height_ang": -3.4, "stacking": "hexagonal", "neighbours_ang": "3 Te at 2.864, 1 Te at 2.888", "bader_charge_e": 0.63}, {"element": "Te", "height_ang": -0.51, "stacking": "hexagonal", "neighbours_ang": "3 Cd at 2.864, 1 Cd at 2.888", "bader_charge_e": -0.63}, {"element": "Cd", "height_ang": 0.51, "stacking": "hexagonal", "neighbours_ang": "3 Te at 2.864, 1 Te at 2.888", "bader_charge_e": 0.63}, {"element": "Te", "height_ang": 3.4, "stacking": "hexagonal", "neighbours_ang": "3 Cd at 2.863, 1 Cd at 2.888", "bader_charge_e": -0.63}, {"element": "Cd", "height_ang": 4.41, "stacking": "cubic", "neighbours_ang": "3 Te at 2.863, 1 Te at 2.884", "bader_charge_e": 0.63}]}, "perfect_crystal_r2SCAN": {"space_group": "F-43m (216)", "unstrained_cell_to_which_the_indices_refer": {"a_ang": 6.558, "b_ang": 6.558, "c_ang": 6.558, "alpha": 90.0, "beta": 90.0, "gamma": 90.0}, "bulk_modulus_at_fixed_shape_and_sites_GPa": 40, "unstrained_gap_eV": 1.17, "stress_xx_yy_zz_GPa_tension_positive": [0.7, 0.7, 1.9], "atoms": [{"element": "Te", "neighbours_ang": "3 Cd at 2.863, 1 Cd at 2.885", "bader_charge_e": -0.63}, {"element": "Cd", "neighbours_ang": "3 Te at 2.863, 1 Te at 2.885", "bader_charge_e": 0.63}]}, "structure_r2SCAN": {"space_group": "P3m1 (156)", "cell_ang": [[4.637, 0.0, 0.0], [2.318, 4.016, 0.0], [0.0, 0.0, 42.909]], "atoms_ang": ["Cd 0.000 0.000 -0.007", "Te 0.000 0.000 2.878", "Cd 4.637 2.677 3.893", "Te 4.637 2.677 6.778", "Cd 2.318 1.339 7.793", "Te 2.318 1.339 10.677", "Cd 0.000 0.000 11.693", "Te 0.000 0.000 14.577", "Cd 4.637 2.677 15.592", "Te 4.637 2.677 18.477", "Cd 2.318 1.339 19.495", "Te 2.318 1.339 22.383", "Cd 4.637 2.677 23.401", "Te 4.637 2.677 26.289", "Cd 2.318 1.339 27.304", "Te 2.318 1.339 30.188", "Cd 0.000 0.000 31.203", "Te 0.000 0.000 34.088", "Cd 4.637 2.677 35.103", "Te 4.637 2.677 37.987", "Cd 2.318 1.339 39.003", "Te 2.318 1.339 41.887"]}, "run_times": ["r²SCAN relaxation of the perfect crystal, in the DFT code (2 atoms): 9 s on 8 vCPUs (AMD EPYC).", "r²SCAN relaxation of a fault, with single points of it and of the perfect crystal, in the DFT code (22 atoms): 339 s on 16 vCPUs (Intel Xeon).", "HSE06 single points on r²SCAN's structures, in the DFT code (22 atoms): 304 s on 16 vCPUs (AMD EPYC).", "PBEsol search for the perfect crystal's volume, in the DFT code (2 atoms): 4 s on 8 vCPUs (AMD EPYC).", "PBEsol single points on r²SCAN's structures, in the DFT code (22 atoms): 84 s on 16 vCPUs (AMD EPYC).", "LDA search for the perfect crystal's volume, in the DFT code (2 atoms): 3 s on 8 vCPUs (AMD EPYC).", "LDA single points on r²SCAN's structures, in the DFT code (22 atoms): 257 s on 16 vCPUs (Intel Xeon).", "TASK single points on r²SCAN's structures, in the DFT code (22 atoms): 175 s on 16 vCPUs (Intel Xeon 6975P-C)."]}